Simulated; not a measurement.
{"formula": "LaAu4Ga4", "space_group": "P4_2/nmc", "property": "optical response and colour of a metal", "method": {"name": "r²SCAN", "program": "dft", "known_error": "In our tests on 21 metals, its reflectance near 633 nm missed the measured one by 4 percentage points in the median, but by 19 to 28 in copper, TiN and AuAl₂, and in an earlier test by 38 in VN."}, "notes": ["The spectrum is that of independent particles, without local fields or spin–orbit coupling. The free electrons' damping isn't calculated, but taken as 0.1 eV. The transitions between bands are smeared by 0.1 eV, and their lifetimes, which would smooth peaks and dips, are left out.", "A reflectance is a flat surface's at normal incidence, and the colour is that of its mirror reflection in daylight. They and ε are means over polarisations. The film is free-standing and has that mean ε, and the sunlight is AM1.5G. The sphere is far smaller than the wavelength, and a value for a range is a mean over photon energy.", "r²SCAN puts the filled d bands of Au too high, so any transitions from them begin too low, in a true metal by some tenths of an eV. r²SCAN misplaces the f levels of La, so the transitions from or to them are unreliable.", "The lowest plasmon is taken as the first energy at which ε₁ rises through zero with an ε₂ under 2, or under 5 if that zero is sharp. The strongest peak of energy loss can lie far higher. Over 8 eV ε₁ often grazes zero, so the plasmon can be many eV wide, and another zero could have counted. Its energy hasn't been tested against measurement."], "values": {"unscreened_plasma_energy_of_free_electrons_eV": 4.58, "least_unscreened_plasma_energy_over_polarisations_eV": 3.92, "polarisation_of_plasmon_and_onset": "across c", "lowest_plasmon_eV": 12.21, "interband_onset_eV": null, "reflectance_percent": {"450 nm": 63, "550 nm": 62, "633 nm": 64, "650 nm": 64}, "permittivity_at_633_nm": {"ε1": -7.8, "ε2": 25}, "interband_ε2": {"0.5 eV": 83, "0.75 eV": 51, "1 eV": 43, "1.25 eV": 43, "1.5 eV": 32, "2 eV": 24, "3 eV": 14, "5 eV": 5.1}, "plasmonic_quality_−ε1/ε2_at_633_nm": 0.32, "colour_CIELAB": {"L*": 83, "a*": 0, "b*": 0, "C*": 0}, "sunlight_absorbed_by_an_opaque_piece_percent": 33, "daylight_through_a_10_nm_film_percent": 18, "width_of_hyperbolic_range_eV": 0.0, "absorption_of_a_small_sphere_in_water_um2_per_um3": {"400 to 700 nm": 13, "700 to 1350 nm": 3.8}, "mean_interband_ε2_from_800_to_2500_nm": 47}, "structure": {"origin_choice": 2, "cell": {"a": 6.309, "c": 8.862}, "sites": [["La", "2a", 0.75, 0.25, 0.75], ["Au", "8g", 0.25, 0.0285, 0.5666], ["Ga", "8g", 0.25, 0.0302, 0.8584]], "relaxed_in": "r²SCAN", "starting_structure": "a calculated one from the Alexandria database"}, "ground_state": {"method": "r²SCAN", "program": "dft", "energy_above_hull_meV_per_atom": 55, "magnetic_order": "none"}, "notes_on_the_results": {"notes": ["The free electrons' plasma energy is 4.58 eV (4.9 across c and 3.9 along c). The plasmon is given for light polarised across c, where the crystal conducts best. With the transitions between bands, the lowest plasmon lies at 12.21 eV, where that polarisation's ε₁ rises through zero and ε₂, with the free electrons' part, is 1.2.", "For light polarised across c, the ε₂ of the transitions between bands is already over 1 at 0.3 eV, the lowest energy that is looked at, so no onset is given. A clear window, in which it stays under 1 just above the plasmon, is looked for only where the plasmon lies under 5 eV.", "At 633 nm, depending on the polarisation, it reflects 65% across c and 61% along c, a contrast of 4 points.", "The absorption of a small sphere of it in water has no strong, clear peak between 0.5 and 5 eV, but rises to 105 μm² per μm³ by 5 eV. The sphere's plasmon needs ε₁ near −3.5 and a small ε₂."]}, "run_times": {"this_property": ["r²SCAN single point with independent-particle optics (18 atoms, 245 k-points, 268 bands, k·p interpolation between the k-points): 5.9 min on 4 vCPUs (Intel Xeon)."]}}